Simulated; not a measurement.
{"formula": "Sc3NiC4", "space_group": "Immm", "property": "surface energy and work function", "of": {"face": "(1 0 0)", "termination": "Sc3NiC4, with Sc3NiC4 at 1.72 Å beneath it as cut"}, "method": {"name": "r²SCAN on a slab", "program": "dft", "known_error": "In our r²SCAN tests, work functions were 0.2 eV too low on average and up to 0.7 (37 faces of 16 crystals), and five elements' mean surface energies within 21% of measurement; compounds' are untested."}, "notes": ["The slab has no spin, so any moment that Ni would take up at the face is left out.", "The surface stress is rough: in our test on one face of a metal, it went from 0.8 to 1.9 N/m with the mesh and the thickness.", "The slab is bare and stoichiometric. A learned potential (PET-OMat) chose its cut and starting positions, from which r²SCAN relaxed it. A reconstruction may have been missed, and no other thickness was tried."], "caution": "Some of these results are doubtful; see the notes after them.", "structure": {"cell": {"a": 3.446, "b": 4.353, "c": 11.843}, "sites": [["Sc", "2a", 0, 0, 0], ["Sc", "4j", 0.5, 0, 0.3126], ["Ni", "2c", 0.5, 0.5, 0], ["C", "8l", 0, 0.3329, 0.3759]], "relaxed_in": "r²SCAN", "starting_structure": "a calculated one from the Materials Project", "slab": {"atoms": 48, "thickness_A": 10.3, "surface_cell": {"a": 4.35, "b": 11.84, "gamma": 90.0}}}, "values": {"surface_energy_J_per_m2": 2.28, "work_function_eV": 3.88, "tensile_surface_stress_averaged_over_directions_N_per_m": 0.0, "outer_atoms_move_out_from_slab_middle_A": {"Ni": -0.17, "Sc": -0.03, "C": -0.2}}, "ground_state": {"method": "r²SCAN", "program": "dft", "energy_above_hull_meV_per_atom": 0, "magnetic_order": "none"}, "notes_on_the_results": {"notes": ["Those differ slightly, which adds to the error of any difference between the runs, and can by itself fail a check.", "The cut breaks 31.0 Sc–C (2.37 to 2.38 Å), 19.4 Sc–Sc (3.15 to 3.45 Å) and 15.5 Sc–Ni (2.78 to 2.81 Å) bonds per nm², for the two new faces together."]}, "run_times": {"this_property": ["The learned potential PET-OMat, first guess at the structure, which DFT may not use (8 atoms): 16 s on 4 vCPUs (Intel Xeon).", "The learned potential PET-OMat, screening and relaxations of candidate slabs, 3 runs (at most 112 atoms): from 39 s (1 face) to 3.8 min (14 faces) on 16 vCPUs, summing to 5.3 min.", "r²SCAN relaxation in a fixed cell, 3 runs (cell with vacuum): from 23 s (24 atoms, 99 k-points, 4 steps) to 34 s (40 atoms, 42 k-points, 6 steps) on 16 vCPUs, summing to 82 s.", "r²SCAN single point (40 atoms, 90 k-points, cell with vacuum): 5 s on one H100 GPU.", "r²SCAN single point, 2 runs (8 atoms): 74 s (2,430 k-points) and 90 s (2,288 k-points) on 4 vCPUs (Intel Xeon 6975P-C).", "r²SCAN single point, 2 runs: 22 s (48 atoms, 65 k-points, cell with vacuum) and 23 s (8 atoms, 2,470 k-points) on 16 vCPUs (AMD EPYC).", "r²SCAN single point (24 atoms, 208 k-points, cell with vacuum): 20 s on 16 vCPUs (AMD EPYC).", "Together these used 2.3 vCPU-hours and 5 s of an H100.", "These runs were for 3 cuts of its faces together."]}}